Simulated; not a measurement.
{"material": "amorphous SiO₂/largely crystalline HfO₂ with an oxide layer of 75% Al and 25% W", "family": "dipole layers between amorphous silica and largely crystalline hafnia", "design": {"dopant": "W", "codopant": "Al", "share": 75}, "added_cations_1e14_per_cm2": {"Al": 5.44, "W": 1.81}, "method": "Learned potentials made this structure. NEP89 quenched the two films, and PET-MAD relaxed them, and then, with every mass set to 25 u, melted the middle of the stack at 5000 K, held it at 3200 K for 4.5 ps, cooled it to 1400 K in 9 ps and then to 100 K, and relaxed it. r²SCAN at 500 eV (PAW, Γ point, dipole correction) then relaxed it for up to 12 steps, towards 0.12 eV/Å. Atoms tagged 0 stayed where the potentials put them, and those tagged 2 moved as one body. The undoped stacks' and crystalline oxides' values were calculated beforehand in the DFT code, with the same PAW files. A threshold shift is the vacuum step of a blank, which is the same stack with a layer of HfO₂, less this stack's.", "check_against_measurements": "This method missed its check: for six elements, differences between mean shifts were 0.32 V off, where 0.25 was allowed and predicting no change gives 0.44. That supports a large change's direction, and not its size. The other quantities are unchecked. Measured with Al alone, in other stacks: +40 mV for each 10¹⁴/cm² (Suarez-Segovia et al., IEEE Electron Device Letters), and +0.12 V for 0.56 nm of its oxide (Zheng et al., IEEE Transactions on Electron Devices, 2022). No measured shift was compared for W.", "limits": "There is no silicon channel, gate metal or fixed charge, and the layer was put at the interface by hand. The potentials have no explicit long-range electrostatics. PET-MAD's energies favour large dipoles more than r²SCAN's do, so it probably exaggerates differences between layers. The slab's free faces can set its gap. The melt's height is fixed by an assumed volume for each oxide, which the added thickness mostly repeats.", "note": "This is one small glass. Its step scatters from glass to glass by 0.6 to 1.2 V, depending on the layer, so only the mean of many is a prediction. A state's shares are as the DFT code divides it among the atoms, and another division would give other shares.", "zero_of_the_shifts": "The blank only adds HfO₂ to HfO₂, which should shift nothing, yet its vacuum step lies 0.26 ± 0.05 V from that of the stack with no layer, for an unknown cause. So the zero of these shifts is unsure by about that much, and those from the blank were mostly more negative than the measured ones.", "threshold_shift_of_all_cells_V": {"mean": 0.065, "standard_error": 0.077, "cells": 125, "mean_from_the_stack_with_no_layer": 0.329}, "r2SCAN": {"vacuum_step_hafnia_less_silica_eV": -0.905, "slab_gap_eV": 3.057, "highest_filled_state_shares": {"O": 0.95, "Si": 0.0, "Hf": 0.04, "W": 0.0, "Al": 0.0}, "lowest_empty_state_shares": {"O": 0.4, "Si": 0.01, "Hf": 0.01, "W": 0.57, "Al": 0.01}, "threshold_shift_V": -0.645, "largest_force_left_eV_per_angstrom": 0.085, "dopants": {"Al": {"effective_coordination_number": 4.15, "oxygen_bond_angstrom": 1.786, "share_of_its_oxygens_on_Si": 0.35, "share_of_its_oxygens_on_Hf": 0.52}, "W": {"effective_coordination_number": 4.52, "oxygen_bond_angstrom": 1.826, "share_of_its_oxygens_on_Si": 0.22, "share_of_its_oxygens_on_Hf": 0.22}}, "Si_O_Si_bridges": 41, "oxygens_on_one_Si": 14, "O_O_bonds": 0}, "structure_from_the_learned_potentials": {"cell_angstrom": [10.5, 10.5, 29.0], "elements": "O O Si O O O O O O O Si O O O Si Si O O Si Si O O Si Si O O Si O Si Si O Si Si Si Si Si O Si Si O Si O Si O O O O O Si O O O O O O Si O O O O O O O Si O O Si O O O O O Hf O O Hf O O O O O Hf Hf Hf O Hf O O O O Hf O O O Hf O O Hf Hf O O O O O O O Hf O O O Hf Hf Hf O O O O O O O O Hf O O O Hf Hf Hf O Hf O Hf O O Hf O O O O Hf Hf Hf O O W Al O Al O Al O O Al O O O O O O O Al O W O Al O O", "tags": "01011101001011010000100101111100011100000000010100001111011111011111100021121221221111222221221111221121121221112112212122112112122221121122122111111111111111111111111", "positions_angstrom": [[8.918, 8.432, 8.353], [3.435, 10.222, 12.477], [9.775, 1.052, 7.119], [7.892, 10.129, 10.139], [9.822, 8.204, 10.738], [5.569, 0.674, 11.041], [4.837, 8.443, 7.951], [1.686, 6.994, 10.252], [6.283, 1.078, 8.567], [0.777, 1.049, 6.532], [6.673, 7.807, 12.054], [5.702, 6.305, 5.522], [1.116, 9.839, 10.053], [4.85, 6.579, 9.93], [7.134, 6.383, 6.395], [0.865, 1.885, 12.696], [3.78, 4.45, 5.267], [2.109, 9.531, 5.407], [1.842, 8.138, 6.248], [5.511, 2.351, 7.921], [7.679, 8.302, 13.234], [2.535, 3.349, 7.221], [4.111, 5.93, 5.918], [7.858, 3.847, 10.375], [6.579, 3.515, 7.698], [1.209, 7.847, 19.705], [0.683, 0.905, 9.813], [3.602, 5.261, 11.622], [7.887, 8.585, 14.844], [8.51, 8.634, 9.905], [4.159, 5.885, 7.542], [8.142, 3.76, 7.42], [2.794, 3.078, 8.79], [2.377, 1.351, 16.224], [2.113, 5.519, 10.761], [0.918, 8.388, 10.842], [8.94, 2.442, 6.82], [2.239, 0.499, 6.105], [9.228, 8.556, 6.762], [8.087, 7.658, 5.993], [5.133, 6.892, 8.385], [8.111, 5.044, 6.395], [3.501, 2.99, 5.956], [4.367, 2.756, 8.99], [4.866, 2.257, 6.447], [0.261, 1.628, 11.208], [2.849, 6.98, 5.599], [6.303, 4.467, 10.57], [3.508, 9.333, 8.28], [3.264, 0.193, 7.386], [6.653, 6.576, 7.937], [2.259, 8.384, 7.817], [7.408, 7.659, 10.603], [1.181, 5.053, 12.063], [9.302, 5.614, 14.02], [4.492, 9.976, 11.302], [0.204, 7.961, 6.305], [2.25, 4.407, 9.601], [7.63, 2.24, 10.529], [5.991, 6.34, 12.353], [5.404, 8.761, 11.856], [3.379, 2.614, 15.726], [8.663, 4.085, 8.931], [6.864, 0.888, 10.089], [3.747, 9.662, 9.86], [8.824, 4.446, 11.488], [5.253, 5.568, 11.133], [1.93, 1.796, 9.275], [2.235, 2.705, 12.782], [9.102, 10.183, 6.51], [2.8, 1.732, 5.174], [9.939, 0.973, 8.739], [10.337, 7.989, 23.399], [8.244, 2.704, 19.696], [1.763, 2.546, 20.048], [6.836, 2.741, 23.402], [10.229, 1.042, 18.65], [1.59, 4.035, 23.773], [3.337, 1.266, 22.012], [8.651, 10.421, 20.3], [10.335, 9.241, 21.816], [3.337, 2.74, 23.4], [3.359, 0.626, 19.497], [10.449, 9.545, 19.646], [8.626, 1.45, 15.651], [7.286, 9.08, 19.5], [8.587, 1.596, 23.826], [3.337, 6.517, 22.014], [6.838, 6.516, 22.013], [8.585, 9.284, 23.774], [8.587, 5.404, 22.301], [0.386, 9.303, 17.563], [10.338, 6.518, 22.01], [1.586, 1.594, 23.824], [9.591, 0.212, 16.974], [7.842, 5.405, 17.412], [3.592, 6.785, 17.787], [10.357, 6.273, 19.315], [3.337, 7.99, 23.401], [5.086, 1.594, 23.825], [1.615, 5.463, 20.189], [6.92, 4.338, 14.922], [10.336, 1.267, 22.013], [2.716, 1.148, 17.761], [2.81, 0.108, 15.357], [5.087, 6.844, 23.826], [5.552, 5.838, 18.194], [6.836, 9.24, 21.817], [10.336, 3.991, 21.819], [9.429, 8.928, 15.432], [6.336, 2.063, 19.336], [2.106, 9.538, 13.812], [6.838, 7.989, 23.401], [2.408, 4.368, 17.713], [10.064, 4.224, 18.749], [5.083, 4.035, 23.774], [8.583, 4.036, 23.776], [6.372, 4.154, 18.917], [6.837, 1.267, 22.014], [5.508, 0.24, 20.039], [8.589, 6.844, 23.826], [5.087, 0.154, 22.301], [7.98, 9.99, 17.825], [1.601, 0.001, 20.277], [3.336, 3.99, 21.816], [10.299, 2.626, 19.905], [2.992, 3.997, 19.565], [1.586, 0.154, 22.298], [4.442, 5.65, 19.922], [5.086, 5.404, 22.301], [5.086, 9.284, 23.774], [8.585, 0.155, 22.301], [6.836, 3.989, 21.818], [3.668, 9.213, 19.045], [3.176, 7.508, 19.69], [1.585, 9.285, 23.772], [8.633, 5.568, 20.199], [0.397, 6.555, 17.205], [3.337, 9.239, 21.816], [10.337, 2.74, 23.402], [2.261, 5.88, 16.478], [1.586, 5.404, 22.301], [1.586, 6.844, 23.826], [6.235, 7.549, 18.842], [8.239, 5.297, 15.537], [9.997, 4.651, 12.707], [1.356, 8.388, 12.362], [8.168, 4.385, 18.962], [4.924, 4.796, 16.438], [6.896, 0.9, 15.952], [6.34, 1.58, 17.477], [4.376, 2.508, 19.539], [0.322, 8.103, 16.279], [10.272, 2.962, 13.483], [7.615, 7.102, 15.502], [9.087, 7.988, 19.41], [4.487, 3.999, 13.63], [9.505, 4.038, 15.994], [1.716, 7.963, 15.267], [0.754, 1.688, 16.042], [9.952, 2.56, 15.211], [0.784, 0.503, 13.511], [4.927, 3.417, 15.221], [2.303, 5.078, 14.7], [2.71, 4.355, 13.157], [6.925, 9.782, 15.288], [5.908, 1.948, 14.914]]}, "structure_after_r2SCAN": {"cell_angstrom": [10.5, 10.5, 29.0], "elements": "O O Si O O O O O O O Si O O O Si Si O O Si Si O O Si Si O O Si O Si Si O Si Si Si Si Si O Si Si O Si O Si O O O O O Si O O O O O O Si O O O O O O O Si O O Si O O O O O Hf O O Hf O O O O O Hf Hf Hf O Hf O O O O Hf O O O Hf O O Hf Hf O O O O O O O Hf O O O Hf Hf Hf O O O O O O O O Hf O O O Hf Hf Hf O Hf O Hf O O Hf O O O O Hf Hf Hf O O W Al O Al O Al O O Al O O O O O O O Al O W O Al O O", "tags": "01011101001011010000100101111100011100000000010100001111011111011111100021121221221111222221221111221121121221112112212122112112122221121122122111111111111111111111111", "positions_angstrom": [[8.918, 8.432, 8.353], [3.484, 10.254, 12.428], [9.775, 1.052, 7.119], [7.913, 10.136, 10.135], [9.835, 8.212, 10.725], [5.606, 0.684, 11.036], [4.837, 8.443, 7.951], [1.71, 7.021, 10.19], [6.283, 1.078, 8.567], [0.777, 1.049, 6.532], [6.696, 7.799, 11.979], [5.702, 6.305, 5.522], [1.132, 9.841, 10.008], [4.866, 6.596, 9.926], [7.134, 6.383, 6.395], [0.929, 1.889, 12.613], [3.78, 4.45, 5.267], [2.109, 9.531, 5.407], [1.842, 8.138, 6.248], [5.511, 2.351, 7.921], [7.764, 8.307, 13.081], [2.535, 3.349, 7.221], [4.111, 5.93, 5.918], [7.87, 3.849, 10.371], [6.579, 3.515, 7.698], [1.42, 7.851, 19.445], [0.691, 0.902, 9.787], [3.628, 5.267, 11.542], [8.007, 8.585, 14.682], [8.523, 8.642, 9.896], [4.159, 5.885, 7.542], [8.142, 3.76, 7.42], [2.794, 3.078, 8.79], [2.536, 1.409, 16.058], [2.139, 5.548, 10.692], [0.932, 8.396, 10.8], [8.94, 2.442, 6.82], [2.239, 0.499, 6.105], [9.228, 8.556, 6.762], [8.087, 7.658, 5.993], [5.133, 6.892, 8.385], [8.111, 5.044, 6.395], [3.501, 2.99, 5.956], [4.367, 2.756, 8.99], [4.866, 2.257, 6.447], [0.245, 1.612, 11.17], [2.849, 6.98, 5.599], [6.317, 4.466, 10.53], [3.508, 9.333, 8.28], [3.264, 0.193, 7.386], [6.653, 6.576, 7.937], [2.259, 8.384, 7.817], [7.411, 7.642, 10.522], [1.222, 5.054, 11.967], [9.456, 5.717, 13.899], [4.536, 9.985, 11.264], [0.204, 7.961, 6.305], [2.26, 4.429, 9.543], [7.651, 2.245, 10.522], [6.02, 6.342, 12.318], [5.421, 8.746, 11.799], [3.551, 2.623, 15.5], [8.663, 4.085, 8.931], [6.891, 0.896, 10.079], [3.758, 9.682, 9.845], [8.835, 4.456, 11.476], [5.28, 5.565, 11.106], [1.936, 1.798, 9.267], [2.323, 2.674, 12.598], [9.102, 10.183, 6.51], [2.8, 1.732, 5.174], [9.939, 0.973, 8.739], [10.547, 7.984, 23.146], [8.446, 2.717, 19.481], [1.95, 2.572, 19.835], [7.046, 2.736, 23.148], [10.42, 1.027, 18.407], [1.799, 4.029, 23.52], [3.546, 1.261, 21.759], [8.855, 10.432, 20.051], [10.545, 9.235, 21.562], [3.546, 2.734, 23.146], [3.577, 0.629, 19.28], [10.662, 9.546, 19.397], [8.783, 1.47, 15.472], [7.494, 9.078, 19.268], [8.797, 1.59, 23.573], [3.546, 6.512, 21.761], [7.048, 6.511, 21.76], [8.795, 9.279, 23.52], [8.797, 5.398, 22.048], [0.549, 9.286, 17.319], [10.547, 6.513, 21.757], [1.795, 1.588, 23.571], [9.766, 0.205, 16.744], [7.999, 5.455, 17.227], [3.796, 6.796, 17.549], [10.556, 6.266, 19.097], [3.547, 7.985, 23.148], [5.296, 1.588, 23.572], [1.827, 5.472, 19.948], [7.07, 4.346, 14.697], [10.546, 1.262, 21.76], [2.906, 1.247, 17.589], [2.917, 0.103, 15.257], [5.297, 6.838, 23.572], [5.755, 5.856, 17.961], [7.046, 9.234, 21.564], [10.546, 3.986, 21.566], [9.571, 8.881, 15.212], [6.537, 2.084, 19.156], [2.187, 9.547, 13.734], [7.048, 7.984, 23.147], [2.566, 4.387, 17.48], [10.25, 4.224, 18.523], [5.292, 4.029, 23.521], [8.793, 4.031, 23.522], [6.57, 4.159, 18.689], [7.047, 1.262, 21.76], [5.705, 0.234, 19.817], [8.799, 6.838, 23.573], [5.296, 0.148, 22.047], [8.155, 10.002, 17.582], [1.803, 0.014, 20.028], [3.546, 3.985, 21.562], [10.497, 2.611, 19.664], [3.188, 3.995, 19.313], [1.795, 0.149, 22.045], [4.638, 5.637, 19.673], [5.296, 5.399, 22.048], [5.296, 9.279, 23.521], [8.795, 0.15, 22.047], [7.046, 3.984, 21.564], [3.848, 9.23, 18.782], [3.385, 7.522, 19.446], [1.794, 9.279, 23.518], [8.824, 5.578, 19.965], [0.545, 6.53, 16.998], [3.547, 9.233, 21.563], [10.547, 2.735, 23.148], [2.442, 5.91, 16.267], [1.796, 5.399, 22.048], [1.795, 6.838, 23.572], [6.387, 7.569, 18.652], [8.36, 5.329, 15.364], [10.077, 4.678, 12.617], [1.39, 8.394, 12.309], [8.36, 4.386, 18.745], [5.095, 4.794, 16.212], [7.066, 0.907, 15.791], [6.51, 1.592, 17.301], [4.585, 2.527, 19.347], [0.45, 8.06, 16.076], [10.388, 3.008, 13.382], [7.68, 7.12, 15.349], [9.284, 7.996, 19.165], [4.634, 3.948, 13.387], [9.613, 4.072, 15.838], [1.881, 7.926, 15.115], [0.928, 1.774, 15.885], [10.091, 2.599, 15.095], [0.853, 0.522, 13.455], [5.106, 3.416, 14.996], [2.46, 5.062, 14.517], [2.833, 4.299, 13.011], [7.071, 9.801, 15.111], [6.089, 1.947, 14.731]]}, "run_times": ["melt and quench of 2 cells with the learned potential PET-MAD, 64 runs (167 atoms): 2,477 to 5,431 s each on 4 vCPUs (AMD EPYC, Intel Xeon).", "r²SCAN relaxation, 128 runs (167 atoms): 90 to 1,024 s each on 16 vCPUs (AMD EPYC, Intel Xeon).", "HSE06 single point, 4 runs (167 atoms): 403 to 511 s each on 16 vCPUs (AMD EPYC)."]}